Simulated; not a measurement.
{"formula": "InTe", "space_group": "Fm-3m", "property": "relaxed structure and ground state", "method": {"name": "r²SCAN+rVV10", "program": "dft", "spin_orbit_shift_from": {"band gap": "r²SCAN+rVV10+SOC", "formation energy": "r²SCAN+rVV10+SOC"}, "in_general": "The crystal is relaxed with density functional theory in a plane-wave PAW code, using r²SCAN+rVV10, with spin. That is r²SCAN, a meta-GGA functional, with the nonlocal rVV10 term for dispersion forces. DFT starts from a learned potential's guess (PET-MAD or PET-OMat) where that lies near the starting structure, and from the starting structure too where the guess goes far. A few collinear magnetic orders are tried wherever a moment survives, and the relaxation keeps the starting symmetry unless such an order lowers it. All this is at 0 K, for perfectly ordered crystals, without zero-point energy, spin–orbit coupling or a Hubbard U."}, "structure": {"cell": {"a": 6.19}, "sites": [["In", "4a", 0, 0, 0], ["Te", "4b", 0.5, 0.5, 0.5]], "relaxed_in": "r²SCAN+rVV10", "starting_structure": "a measured one from the Crystallography Open Database", "before_relaxation": {"space_group": "Fm-3m", "cell": {"a": 6.16}, "sites": [["In", "4a", 0, 0, 0], ["Te", "4b", 0.5, 0.5, 0.5]]}}, "values": {"volume_Å3_per_atom": 29.65, "density_g_per_cm3": 6.79, "formation_energy_eV_per_atom": -0.39, "cohesive_energy_eV_per_atom": 2.97, "band_gap_eV": 0.0, "formation_energy_with_spin_orbit_eV_per_atom": -0.385, "band_gap_with_spin_orbit_eV": 0.0, "magnetic_order": "none"}, "measured": ["Measured at an unlisted temperature: a = 6.160 Å (Science 147, 1569, 1965; COD 1539306). That crystal was made under high pressure. The relaxed volume is 1.5% larger."], "notes_on_the_results": {"notes": ["Relaxed InTe: space group Fm-3m, 2 atoms in the primitive cell, 29.65 Å³ per atom, 6.79 g/cm³", "Neighbours: In has 6 Te at 3.10 Å [InTe₆ octahedron]. Te has 6 In at 3.10 Å.", "Formation energy: −0.390 eV per atom, from fcc In (space group Fm-3m) and trigonal Te (space group P3_121).", "Magnetism: no moments survive from a start with parallel spins. The first, coarse run had moments, which died in the relaxation.", "Band gap (r²SCAN+rVV10): none, so it is a metal. The density of states at the Fermi level, averaged over about 0.1 eV, is 0.45 per eV per atom.", "In r²SCAN+rVV10 it is a metal with spin–orbit coupling and without it. The coupling hardly changes the density of states at the Fermi level.", "In r²SCAN+rVV10 the coupling raises the formation energy by 0.005 eV per atom, to −0.385."]}, "run_times": {"this_calculation": ["r²SCAN+rVV10 single point, 3 runs (2 atoms): from 7 s (1,024 k-points, light settings) to 9 s (5×5×5 k-mesh, spin-polarised) on 4 vCPUs (Intel Xeon), summing to 24 s.", "r²SCAN+rVV10 relaxation, 3 runs (2 atoms): from 10 s (12×12×12 k-mesh, spin-polarised, 5 steps) to 20 s (15×15×15 k-mesh, 4 steps) on 4 vCPUs, summing to 43 s.", "r²SCAN+rVV10 single point with band energies (2 atoms, 9×9×9 k-mesh, bands at 132 k-points): 8 s on 4 vCPUs (Intel Xeon).", "r²SCAN+rVV10 single point with density of states (2 atoms, 13×13×13 k-mesh): 8 s on 4 vCPUs (Intel Xeon).", "r²SCAN+rVV10+SOC single point with density of states (2 atoms, 13×13×13 k-mesh): 17 s on 4 vCPUs (Intel Xeon).", "Together these used 6.7 vCPU-minutes."]}}